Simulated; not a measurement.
{"formula": "Cu2InGaTe4", "space_group": "I-4", "property": "Seebeck coefficient against doping and temperature", "of": {"carriers": "electrons"}, "method": {"name": "Boltzmann equation at a constant relaxation time, on r²SCAN's bands with spin–orbit coupling and without rVV10", "program": "The DFT code and BoltzTraP2 26.3.1", "known_error": "In our tests on 18 doped crystals with gaps under 1 eV in r²SCAN, it missed 76 measured coefficients by 24 μV/K in the median, and nine in ten by under 100."}, "notes": ["BoltzTraP2 interpolated the bands from 214 k-points that symmetry leaves distinct, and misses further points near the edges by about 1 meV.", "The undoped values hang on the gap, and the coefficient above all on the assumption that electrons and holes have the same relaxation time. At 300 and 600 K they hold only for a perfect crystal, since a real one's defects can outnumber so few carriers. At 300 K the coefficient can be tens of μV/K off, since the sums count no state over 18 kT from the Fermi level.", "Each mass is that of one parabolic band with as many electrons and the same conductivity or Seebeck coefficient. Those are of the electrons alone, and count the undoped crystal's own among them.", "The values without an axis are for grains of all orientations side by side.", "While one sign of carrier conducts, the coefficient depends on how the relaxation time changes with energy, and not on its length. The second set of values has scattering in proportion to the density of states, which in doped crystals missed measurements by more, nearly always falling short, and sometimes had the wrong sign.", "Doping only moves the Fermi level in the static crystal's bands, which is crude at 10²¹ per cm³. Phonon drag and polarons are left out, and whether the crystal can be so doped or so heated isn't calculated.", "The remaining notes are on the crystal's structure and ground state.", "r²SCAN+rVV10 puts Cu's and Ag's filled d levels too high, so such a compound's gap is typically 0.6 to 1.1 eV too narrow, and can close.", "With spin–orbit coupling a gap in r²SCAN+rVV10 is usually too narrow, so it needn't be nearer the real one than the gap without."], "caution": "Some of these results are doubtful; see the notes after them.", "structure": {"cell": {"a": 6.096, "c": 12.202}, "sites": [["Cu", "2a", 0, 0, 0], ["Cu", "2c", 0, 0.5, 0.25], ["In", "2b", 0, 0, 0.5], ["Ga", "2d", 0, 0.5, 0.75], ["Te", "8g", 0.2273, 0.2377, 0.1299]], "relaxed_in": "r²SCAN+rVV10", "starting_structure": "a calculated one from the Materials Project"}, "values": {"net_doping_per_cm3": [1e+18, 1e+19, 1e+20, 1e+21], "seebeck_coefficient_microvolt_per_K": {"300 K": [-163, -89, -75, null], "600 K": [-326, -204, -144, null], "900 K": [-272, -313, -204, -100]}, "seebeck_coefficient_with_scattering_by_density_of_states_microvolt_per_K": {"300 K": [-101, 24, 9, null], "600 K": [-199, -39, 43, null], "900 K": [-240, -117, 16, 15]}, "seebeck_coefficient_by_axis_microvolt_per_K": {"a": {"300 K": [-164, -90, -76, null], "600 K": [-329, -208, -148, null], "900 K": [-288, -320, -209, -105]}, "c": {"300 K": [-162, -85, -70, null], "600 K": [-318, -194, -134, null], "900 K": [-232, -295, -187, -79]}}, "conductivity_over_relaxation_time_1e18_per_ohm_m_s": {"300 K": [0.35, 2.2, 11, null], "600 K": [0.22, 1.6, 9.8, null], "900 K": [0.29, 1.2, 8.5, 53]}, "conductivity_over_relaxation_time_by_axis_1e18_per_ohm_m_s": {"a": {"300 K": [0.37, 2.3, 12, null], "600 K": [0.24, 1.8, 11, null], "900 K": [0.31, 1.3, 9.4, 62]}, "c": {"300 K": [0.31, 1.9, 8.7, null], "600 K": [0.2, 1.4, 7.9, null], "900 K": [0.25, 0.98, 6.6, 35]}}, "undoped_seebeck_coefficient_microvolt_per_K": {"300 K": -566, "600 K": -272, "900 K": -169}, "undoped_seebeck_coefficient_with_scattering_by_density_of_states_microvolt_per_K": {"300 K": -778, "600 K": -386, "900 K": -261}, "undoped_seebeck_coefficient_by_axis_microvolt_per_K": {"a": {"300 K": -577, "600 K": -285, "900 K": -190}, "c": {"300 K": -541, "600 K": -243, "900 K": -120}}, "undoped_conductivity_over_relaxation_time_1e18_per_ohm_m_s": {"300 K": 0.00011, "600 K": 0.027, "900 K": 0.23}, "undoped_conductivity_over_relaxation_time_by_axis_1e18_per_ohm_m_s": {"a": {"300 K": 0.00011, "600 K": 0.028, "900 K": 0.25}, "c": {"300 K": 9.7e-05, "600 K": 0.025, "900 K": 0.21}}, "undoped_carriers_of_each_sign_per_cm3": {"300 K": 240000000000000.0, "600 K": 9.4e+16, "900 K": 1.3e+18}, "fermi_level_above_the_conduction_band_bottom_eV": {"300 K": [0.04, 0.17, 0.31, null], "600 K": [-0.03, 0.11, 0.27, null], "900 K": [-0.12, 0.01, 0.22, 0.49]}, "conductivity_mass_in_electron_masses": {"300 K": [0.081, 0.13, 0.27, null], "600 K": [0.13, 0.17, 0.29, null], "900 K": [0.22, 0.24, 0.33, 0.53]}, "seebeck_mass_in_electron_masses": {"300 K": [0.069, 0.15, 0.55, null], "600 K": [0.14, 0.23, 0.62, null], "900 K": [0.34, 0.4, 0.71, 1.2]}, "highest_power_factor_over_relaxation_time_1e10_W_per_m_K2_s": {"300 K": 9.1, "600 K": 31, "900 K": 55}, "doping_at_that_power_factor_per_cm3": {"300 K": 5e+20, "600 K": 6e+20, "900 K": 7e+20}, "seebeck_coefficient_at_that_power_factor_microvolt_per_K": {"300 K": -48, "600 K": -86, "900 K": -118}, "with_a_coefficient_of_at_least_100_microvolt_per_K": {"highest_power_factor_over_relaxation_time_1e10_W_per_m_K2_s": {"300 K": 1.0, "600 K": 30}, "doping_at_that_power_factor_per_cm3": {"300 K": 4e+18, "600 K": 4e+20}, "seebeck_coefficient_at_that_power_factor_microvolt_per_K": {"300 K": -100, "600 K": -101}}, "gap_of_these_bands_eV": 0.47}, "ground_state": {"method": "r²SCAN+rVV10", "program": "dft", "energy_above_hull_meV_per_atom": 4, "magnetic_order": "none"}, "notes_on_the_results": {"notes": ["The undoped crystal's own electrons and holes change the coefficient by 10 μV/K or more up to 10¹⁸ per cm³ at 900 K, and the second set's often at heavier doping and lower temperature too. Those values hang on the gap, and on giving electrons and holes the same relaxation time. r²SCAN usually makes a gap too narrow. HSE06 gives these bands a gap of 1.00 eV.", "The bands have a gap of 0.47 eV, against a gap of 0.66 eV without spin–orbit coupling.", "Within 0.3 eV of their bottom, the conduction bands have minima at Γ (one valley) and at the zone-boundary point k = (0.5, 0.5, 0) (2 valleys, 0.20 eV higher). Here k is in the reciprocal axes of the conventional cell. Valleys with a barrier of under 15 meV between them count as one.", "A null Seebeck coefficient at one doping is where the Fermi level would lie over 0.5 eV beyond the gap, which wasn't calculated.", "The highest power factor is sought among the dopings of 10¹⁷ to 10²¹ per cm³ that give the coefficient the carriers' own sign, and leave the Fermi level within 0.5 eV of the gap. At 300 and 600 K its coefficient is under 100 μV/K in size, so the carriers' own conduction of heat would leave a poor thermoelectric."]}, "run_times": {"this_property": ["r²SCAN single point, 2 runs (8 atoms): 5 s (4×4×4 k-mesh) and 12 s (200 k-points) on 4 vCPUs (AMD EPYC 9R45).", "r²SCAN single point with band energies, 2 runs (8 atoms, 5×5×5 k-mesh): 9 s (bands at 3 k-points) and 25 s (bands at 97 k-points) on 4 vCPUs (Intel Xeon 6975P-C).", "r²SCAN+SOC single point with band energies, 4 runs (8 atoms, 75 k-points): from 14 s (bands at 21 k-points) to 40 s (bands at 112 k-points) on 16 vCPUs (AMD EPYC), summing to 1.7 min.", "BoltzTraP2, band interpolation and Boltzmann transport (8 atoms, 14 bands, 214 irreducible k-points): 15 s on 4 vCPUs (AMD EPYC).", "BoltzTraP2, band interpolation and search for valleys (8 atoms, 14 bands, 214 irreducible k-points): 12 s on 4 vCPUs (AMD EPYC).", "Together these used 33 vCPU-minutes."]}}